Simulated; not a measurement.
{"formula": "Sc2Zr2O7", "space_group": "C2/m", "property": "band gap under pressure", "method": {"name": "r²SCAN, from cells of slightly less and more volume with the shape and atoms relaxed, at 0 K", "program": "dft", "known_error": "In our tests of r²SCAN on nine mostly stiff crystals without moments, the gap's dE/d ln V was on average 1.0 eV from the measured one and its dE/dP 7 meV per GPa, though a soft crystal's error per GPa can be many times that."}, "notes": ["The remaining notes are on the crystal's structure and ground state.", "The gap in r²SCAN is typically 20 to 30% too narrow, by our tests."], "caution": "Some of these results are doubtful; see the notes after them.", "structure": {"cell": {"a": 6.707, "b": 8.922, "c": 5.479, "beta": 100.57}, "sites": [["Sc", "4g", 0, 0.3113, 0], ["Zr", "4i", 0.2578, 0, 0.3969], ["O", "2c", 0, 0, 0.5], ["O", "4i", 0.4442, 0, 0.7438], ["O", "8j", 0.2284, 0.1846, 0.1953]], "relaxed_in": "r²SCAN", "starting_structure": "a calculated one from the Alexandria database"}, "values": {"gap_slope_with_pressure_meV_per_GPa": null, "gap_slope_with_log_volume_eV": null, "least_direct_gap_slope_with_log_volume_eV": null, "hydrostatic_bulk_modulus_GPa": 103}, "ground_state": {"method": "r²SCAN", "program": "dft", "energy_above_hull_meV_per_atom": 178, "band_gap_eV": 4.87, "magnetic_order": "none"}, "notes_on_the_results": {"notes": ["With 2% less and more volume (steps of 0.02 in ln V), and the shape and atoms relaxed, the pressure changes by +1.98 and −2.15 GPa, which is a bulk modulus of 103 GPa. Each 1% of volume changes a by −0.04%, b by 0.77% and c by 0.34%, and the angles too.", "The r²SCAN gap changes by −56 meV when squeezed and by +25 meV when stretched. Those make no single slope. The squeezed side alone gives a dE/d ln V of 2.81 eV and the stretched side 1.23, and neither counts as a result.", "The least direct gap changes by −63 meV when squeezed and by +44 meV when stretched. Those make no single slope. The squeezed side alone gives a dE/d ln V of 3.13 eV and the stretched side 2.22, and neither counts as a result.", "Its elastic constants didn't settle whether the structure is mechanically stable, and these results are for it with its symmetry kept."]}, "run_times": {"this_property": ["r²SCAN relaxation in a fixed cell, 9 runs (11 atoms, 288 k-points): from 11 s (1 step) to 19 s (5 steps) on 16 vCPUs (AMD EPYC), summing to 2.3 min.", "r²SCAN single point with band energies, 3 runs (11 atoms): from 11 s (64 k-points, bands at 67 k-points) to 13 s (64 k-points, bands at 79 k-points) on 4 vCPUs (AMD EPYC), summing to 36 s.", "Together these used 40 vCPU-minutes."]}}